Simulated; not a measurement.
{"formula": "C8H14O12Sr2", "space_group": "P2_1/c", "property": "orbital make-up of the electronic states", "method": {"name": "r²SCAN+rVV10, with Löwdin's projections of the states", "program": "our DFT code", "known_error": "In our tests on 61 crystals, our DFT code and VASP agreed within 0.05 eV on a centre and 1 point on a share nine times in ten, but another choice of orbitals often changes a share by 10 to 60% of itself, and typically moves a centre by 0.1 eV, or by 0.3 for an early metal's d and 0.7 for a metal's p."}, "notes": ["Our DFT code projects the states on free atoms' orbitals, made orthogonal by Löwdin's method, and our own script averages over energy, so counts and shares are approximate.", "A shell's centre is the mean energy of the middle 80% of its filled states, over all its element's atoms, and its marks are the means around their 10% and 90% points. Its count includes its share of the bonds, so a formally empty shell has one too.", "What a shell has below the lowest energy that is counted, as in the 2s bands of N, O and F, is left out, so its count can be short.", "Energies are from the valence-band top, and states are counted down to −12 eV. A shell may have gaps between its marks, so its centre is a mean and needn't be a level. Weight in a distant band can pull a mark far out, and the centre too.", "The shares of the highest filled and the lowest empty state are means over any states that are degenerate with them. Those within 0.3 eV can differ, since a flatter band nearby can outweigh that state.", "The rest of the states lies in shells that aren't named, such as most elements' outer s, or in no orbital, as between the atoms. Most metals' empty p shells aren't projected on, so their neighbours' counts and shares take in part of that weight.", "The empty d shell of Sr is projected on for the shares, and not for the counts.", "The d shell of Sr is wide enough to take in part of the neighbours' states, so its weight in the filled states can be too high.", "The remaining notes are on the crystal's structure and ground state.", "The gap in r²SCAN+rVV10 is typically 20 to 30% too narrow, by our tests."], "values": {"filled_shells": {"H 1s": {"electrons_per_atom": 0.5, "centre_eV": -5.48, "lower_mark_eV": -8.6, "upper_mark_eV": -2.2}, "C 2p": {"electrons_per_atom": 2.4, "centre_eV": -4.78, "lower_mark_eV": -8.7, "upper_mark_eV": -1.5}, "O 2p": {"electrons_per_atom": 4.9, "centre_eV": -2.89, "lower_mark_eV": -7.0, "upper_mark_eV": -0.4}}, "shares_within_0.3_eV_of_the_valence_band_top_percent": {"O 2p": 80, "C 2p": 14, "H 1s": 2, "Sr 4d": 1, "the rest": 3}, "shares_within_0.3_eV_of_the_conduction_band_bottom_percent": {"C 2p": 50, "O 2p": 31, "H 1s": 7, "Sr 4d": 4, "the rest": 8}, "shares_of_the_highest_filled_state_percent": {"O 2p": 70, "C 2p": 22, "H 1s": 2, "Sr 4d": 2, "the rest": 4}, "shares_of_the_lowest_empty_state_percent": {"C 2p": 50, "O 2p": 32, "H 1s": 7, "Sr 4d": 5, "the rest": 6}}, "structure": {"cell": {"a": 8.65, "b": 7.818, "c": 12.56, "beta": 127.55}, "sites": [["Sr", "4e", 0.1131, 0.0436, 0.3925], ["H", "4e", 0.0179, 0.573, 0.6196], ["H", "4e", 0.302, 0.6285, 0.609], ["H", "4e", 0.2901, 0.673, 0.3041], ["H", "4e", 0.3349, 0.0933, 0.1156], ["H", "4e", 0.3234, 0.5457, 0.2232], ["H", "4e", 0.3438, 0.1206, 0.8908], ["H", "4e", 0.4785, 0.2355, 0.5005], ["C", "4e", 0.0251, 0.1967, 0.0991], ["C", "4e", 0.0628, 0.016, 0.076], ["C", "4e", 0.2807, 0.5086, 0.6444], ["C", "4e", 0.4096, 0.5274, 0.7963], ["O", "4e", 0.015, 0.7208, 0.3208], ["O", "4e", 0.0305, 0.1835, 0.5342], ["O", "4e", 0.265, 0.5559, 0.2706], ["O", "4e", 0.3367, 0.5959, 0.848], ["O", "4e", 0.3481, 0.2161, 0.9427], ["O", "4e", 0.4145, 0.5179, 0.137]], "relaxed_in": "r²SCAN+rVV10", "starting_structure": "a measured one from the Crystallography Open Database"}, "ground_state": {"method": "r²SCAN+rVV10", "program": "our DFT code", "energy_above_hull_meV_per_atom": 71, "magnetic_order": "none"}, "run_times": {"this_property": ["Our DFT code, r²SCAN+rVV10 single point with density of states, 2 runs (72 atoms, 36 k-points, 294-point k-mesh for the density of states): 2.0 to 2.4 min each on 16 vCPUs (AMD EPYC).", "Of these, the runs added for the analysis of the shells (methods run: r²SCAN+rVV10) used 32 vCPU-minutes.", "Of these, the runs added for the analysis of the band edges (methods run: r²SCAN+rVV10) used 38 vCPU-minutes.", "A calculation may also rest on runs that weren't added for it."]}}